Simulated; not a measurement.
{"formula": "K2Mg[B6O7(OH)6]2·4H2O", "space_group": "P-1", "property": "elastic stiffness", "method": {"name": "r²SCAN, from the stresses under strains of about 1% with the atoms relaxed, at 0 K", "program": "dft", "known_error": "In our tests of r²SCAN on semiconductors and insulators without moments, the bulk modulus was typically 6% from the measured one (167 crystals), and the shear modulus 4%, mostly too high (57)."}, "notes": ["The constants are the independent ones, in Voigt's notation, with x along a and y in the plane of a and b.", "The first three moduli are a polycrystal's, as Hill's means of Reuss's and Voigt's bounds, and they give the sound speeds and the Debye temperature. The hydrostatic bulk modulus is a single crystal's, in the limit of zero pressure. The minimum conductivity is Cahill's estimate of what vibrations alone would carry in the same solid fully disordered, at high temperature, and isn't the crystal's.", "An elastically stable crystal can still have unstable vibrations.", "The remaining notes are on the crystal's structure and ground state.", "The gap in r²SCAN is typically 20 to 30% too narrow, by our tests."], "structure": {"cell": {"a": 7.487, "b": 7.769, "c": 10.8, "alpha": 108.05, "beta": 95.43, "gamma": 91.24}, "sites": [["K", "2i", 0.2635, 0.6334, 0.6017], ["Mg", "1a", 0, 0, 0], ["H", "2i", 0.0227, 0.3541, 0.0368], ["H", "2i", 0.1206, 0.0497, 0.6004], ["H", "2i", 0.1195, 0.3045, 0.2678], ["H", "2i", 0.1312, 0.9713, 0.7849], ["H", "2i", 0.1911, 0.2848, 0.7652], ["H", "2i", 0.2773, 0.4664, 0.862], ["H", "2i", 0.2796, 0.1889, 0.1058], ["H", "2i", 0.3051, 0.9679, 0.8745], ["H", "2i", 0.3893, 0.4291, 0.0594], ["H", "2i", 0.4004, 0.306, 0.6326], ["B", "2i", 0.1151, 0.5676, 0.296], ["B", "2i", 0.1331, 0.8963, 0.3557], ["B", "2i", 0.1685, 0.6993, 0.1183], ["B", "2i", 0.3342, 0.0153, 0.2065], ["B", "2i", 0.3625, 0.155, 0.4452], ["B", "2i", 0.4595, 0.7596, 0.0434], ["O", "2i", 0.0256, 0.7499, 0.0375], ["O", "2i", 0.0517, 0.0598, 0.6748], ["O", "2i", 0.0987, 0.4168, 0.336], ["O", "2i", 0.115, 0.5519, 0.1657], ["O", "2i", 0.133, 0.7309, 0.3908], ["O", "2i", 0.1801, 0.9202, 0.8543], ["O", "2i", 0.2063, 0.1142, 0.1436], ["O", "2i", 0.2265, 0.8656, 0.2319], ["O", "2i", 0.2309, 0.0415, 0.4611], ["O", "2i", 0.2741, 0.3869, 0.7725], ["O", "2i", 0.3242, 0.6389, 0.0442], ["O", "2i", 0.407, 0.299, 0.0365], ["O", "2i", 0.4237, 0.1345, 0.3268], ["O", "2i", 0.4415, 0.2967, 0.548], ["O", "2i", 0.4668, 0.936, 0.1176]], "relaxed_in": "r²SCAN", "starting_structure": "a calculated one from the Materials Project"}, "values": {"bulk_modulus_GPa": 25.2, "shear_modulus_GPa": 16.1, "young_modulus_GPa": 39.8, "poisson_ratio": 0.24, "elastically_stable": true, "elastic_constants_GPa": {"C11": 47.0, "C12": 15.3, "C13": 17.1, "C22": 56.1, "C23": 17.3, "C33": 48.6, "C44": 14.4, "C55": 17.8, "C66": 19.0, "C14": -0.6, "C15": -7.3, "C16": 7.4, "C24": 4.5, "C25": -5.1, "C26": 0.0, "C34": -0.7, "C35": -13.0, "C36": 3.2, "C45": 1.5, "C46": -0.1, "C56": 0.0}, "density_g_per_cm3": 2.05, "hydrostatic_bulk_modulus_GPa": 22.4, "bulk_modulus_bounds_GPa": [22.4, 27.9], "shear_modulus_bounds_GPa": [15.2, 17.0], "universal_anisotropy_index": 0.85, "bulk_over_shear_modulus": 1.56, "young_moduli_along_x_y_z_GPa": [36.4, 45.9, 33.8], "linear_compressibilities_along_x_y_z_per_TPa": [16.5, 10.3, 17.9], "longitudinal_sound_speed_km_per_s": 4.77, "transverse_sound_speed_km_per_s": 2.81, "mean_sound_speed_km_per_s": 3.11, "debye_temperature_K": 443, "minimum_lattice_thermal_conductivity_W_per_m_K": 1.3}, "ground_state": {"method": "r²SCAN", "program": "dft", "energy_above_hull_meV_per_atom": 0, "magnetic_order": "none"}, "run_times": {"this_property": ["r²SCAN relaxation in a fixed cell for the elastic constants, 13 runs (65 atoms, 36 k-points): from 34 s to 60 s (both of those: 7 steps) on 16 vCPUs (AMD EPYC), summing to 11 min."]}}